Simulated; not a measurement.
{"formula": "MnMoSe4", "space_group": "P-6m2", "property": "band gap", "method": {"name": "HSE06, without phonons or spin–orbit coupling", "program": "dft", "known_error": "In our tests on 44 magnetic insulators of 3d metals, HSE06 missed the measured gap, mostly an edge of absorption, by 0.7 eV on average, and was usually too wide."}, "notes": ["Whether the gap is direct is judged in the zone of the magnetic cell, which is 4 times as large as the crystal's primitive cell and folds its bands.", "HSE06 can hold up moments and open a false gap in a compound that is really a metal, as many with one d electron or a mixed valence are.", "The remaining notes are on the crystal's structure and ground state.", "r²SCAN+rVV10 can choose the wrong magnetic order, or give one to a crystal that really has none."], "caution": "The crystal's structure or ground state is in some doubt; see the notes after the results.", "structure": {"cell": {"a": 3.356, "c": 12.739}, "sites": [["Mn", "1a", 0, 0, 0], ["Mo", "1d", "1/3", "2/3", 0.5], ["Se", "2g", 0, 0, 0.3712], ["Se", "2h", "1/3", "2/3", 0.1184]], "relaxed_in": "r²SCAN+rVV10", "starting_structure": "a calculated one from the Open Quantum Materials Database"}, "values": {"band_gap_eV": 0.64, "gap_type": "indirect", "least_direct_gap_eV": 0.99}, "ground_state": {"method": "r²SCAN+rVV10", "program": "dft", "energy_above_hull_meV_per_atom": 75, "band_gap_eV": 0.41, "magnetic_order": "antiferromagnetic"}, "notes_on_the_results": {"notes": ["The remaining notes are on the crystal's structure and ground state.", "A non-collinear magnetic order, of which none was calculated, is likely to be lower.", "In its magnetic order, a distortion strains the crystal by up to 0.2% and shifts atoms by up to 0.04 Å, which is averaged out in the structure that is given."]}, "run_times": {"this_property": ["HSE06 single point with band energies, 2 runs (24 atoms, 18 k-points, bands at 8 k-points, spin-polarised): 2.2 to 3.0 min each on 32 vCPUs (AMD EPYC).", "PBEsol+U single point, 4 runs (24 atoms, 9 k-points, spin-polarised): 24 to 28 s each on 4 vCPUs (AMD EPYC), summing to 1.7 min.", "PBEsol+U search for the lowest filling of the orbitals (24 atoms, 9 k-points, spin-polarised, light settings): 23 min on 4 vCPUs (AMD EPYC).", "Together these used 4.5 vCPU-hours."]}}